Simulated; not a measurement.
{"formula": "EuIr4In2Ge4", "space_group": "I-42m", "property": "dielectric response", "method": {"name": "PBEsol+U (U = 8.8 eV on Eu) perturbation theory, at 0 K, in its magnetic order", "program": "dft", "known_error": "In our tests of PBEsol on magnetic insulators, nearly all with a U, the electronic permittivity was typically 17% above the measured one (17 crystals, whose mean errors ran from 5 to 40%), and the static one typically 15% off, mostly too high, and at worst by about 43% (19, many measured at room temperature)."}, "notes": ["The indices and the reflectance, at normal incidence, hold well below the gap and above the vibrations, and the polarisability is by Clausius and Mossotti's relation. A single permittivity is a mean over directions, and the single index and the reflectance follow from the mean electronic permittivity. The principal indices are listed lowest first, and the birefringence is their spread.", "Tensors have x along a and y in the plane of a and b, and a Born tensor is that of the atom at its site's listed position, with a row for each direction of the field.", "The listed frequencies are harmonic, at Γ and transverse, with each degenerate set given once. Stability away from Γ wasn't calculated.", "The static permittivity is for a cell that keeps its shape, so it leaves out any part from a piezoelectric strain.", "The remaining notes are on the crystal's structure and ground state.", "r²SCAN puts Eu's filled 4f levels too high, which narrows the gap of a compound of divalent Eu or closes it, and its volume can be 5% too small.", "In an intermetallic compound, boride, carbide or silicide of a transition metal, the gap in r²SCAN can be too wide as well as too narrow.", "r²SCAN can choose the wrong magnetic order, or give one to a crystal that really has none."], "caution": "Some of these results are doubtful; see the notes after them.", "values": {"static_permittivity": 38.4, "electronic_permittivity": 22.4, "ionic_permittivity": 16.0, "refractive_index": 4.73, "principal_refractive_indices": [4.438, 4.877, 4.877], "birefringence": 0.439, "reflectance_below_the_gap": 0.424, "electronic_polarisability_Å3_per_formula_unit": 43.6, "static_permittivity_tensor": [[39.5, 0, 0], [0, 39.5, 0], [0, 0, 36.2]], "electronic_permittivity_tensor": [[23.8, 0, 0], [0, 23.8, 0], [0, 0, 19.7]], "born_charges_e": [{"site": "Eu", "mean": 2.19, "tensor": [[2.13, 0, 0], [0, 2.13, 0], [0, 0, 2.3]]}, {"site": "Ir", "mean": -5.64, "tensor": [[-5.77, -0.74, 0.67], [-0.74, -5.77, 0.67], [0.67, 0.67, -5.38]]}, {"site": "In", "mean": 3.16, "tensor": [[5.71, 0, 0], [0, 1.72, 0], [0, 0, 2.05]]}, {"site": "Ge", "mean": 3.52, "tensor": [[3.38, 0.3, 1.17], [0.3, 3.38, 1.17], [1.07, 1.07, 3.78]]}], "infrared_active_frequencies_cm-1": [65, 72, 88, 102, 117, 135, 157, 167, 168, 188, 210, 296, 301], "permittivity_that_each_adds": [3.04, 1.84, 2.27, 0.03, 0.04, 0.07, 5.32, 0.0, 0.78, 0.33, 0.02, 1.25, 0.99], "other_optical_frequencies_cm-1": [62, 91, 117, 127, 152, 164, 177, 177, 304], "highest_polar_longitudinal_frequency_cm-1": 324}, "structure": {"cell": {"a": 6.941, "c": 8.714}, "sites": [["Eu", "2a", 0, 0, 0], ["Ir", "8i", 0.1592, 0.1592, 0.3978], ["In", "4c", 0, 0.5, 0], ["Ge", "8i", 0.1817, 0.1817, 0.694]], "relaxed_in": "r²SCAN", "starting_structure": "a calculated one from the Materials Project"}, "ground_state": {"method": "r²SCAN", "program": "dft", "energy_above_hull_meV_per_atom": 0, "magnetic_order": "antiferromagnetic"}, "notes_on_the_results": {"notes": ["In r²SCAN the gap is under 0.3 eV, so the crystal was relaxed again in PBEsol+U, with a U of 8.8 eV on Eu. These results are for that crystal, and the structure that is given is the one from which it began. The new cell is 0.7% smaller, and its gap on the k-mesh is 0.18 eV.", "The k-mesh may be coarse for the vibrations. It wasn't refined further, since a small error in their forces would change the static permittivity by under 4%.", "The least direct gap is only 0.60 eV in PBEsol+U, whose gaps are usually too narrow, so the electronic permittivity and the figures that grow with it may be too large. In our tests r²SCAN's ε∞ was 7% above measurement in GaAs, but 29% in Cu₂O, whose band edge has d states.", "Of the 16.0 that the ions add to the mean permittivity, 5.32 comes from the vibration at 157 cm⁻¹ (kinetic energy 39% Ge, 31% Ir and 26% In), 3.04 from that at 65 cm⁻¹ (62% Eu, 17% In and 17% Ir) and 2.27 from that at 88 cm⁻¹ (78% In and 20% Ir). The polar vibrations' mean frequency, weighted by what each adds and taken over inverse squares, is 98 cm⁻¹.", "The lowest optical vibration's kinetic energy is 84% In and 16% Ge, and the highest one's 80% Ge and 20% Ir.", "Spin–orbit coupling closes the gap in r²SCAN, so these values, which leave it out, may be far off.", "With so narrow a gap the electronic permittivity can be far off."]}, "run_times": {"this_property": ["PBEsol+U single point, 6 runs (22 atoms, spin-polarised): from 19 s (36 k-points) to 58 s (96 k-points) on 4 vCPUs (Intel Xeon), summing to 3.5 min.", "PBEsol+U search for the lowest filling of the orbitals, 2 runs (22 atoms, 8 k-points, spin-polarised, light settings): 8 to 23 s each on 4 vCPUs.", "PBEsol+U relaxation (22 atoms, 54 k-points, spin-polarised, 6 steps): 16 s on 16 vCPUs (AMD EPYC).", "PBEsol+U single point with band energies, 3 runs (22 atoms, 96 k-points, spin-polarised): from 22 s (bands at 39 k-points) to 35 s (bands at 18 k-points) on 16 vCPUs, summing to 91 s.", "PBEsol+U DFPT Γ-point phonons, permittivity and Born charges with their ground state (22 atoms, 96 k-points, further k-points of its own for the field's response, spin-polarised): 9.3 min on 16 vCPUs (Intel Xeon).", "Together these used 3.2 vCPU-hours."]}}